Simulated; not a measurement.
{"formula": "NH4Cl", "space_group": "P-43m", "property": "the elastic constants, and the bulk, shear and Young's moduli", "method": {"name": "small strains, starting from the crystal as relaxed in vdW-DF-cx", "program": "VASP 6.6.1", "run_in": "vdW-DF-cx", "as_run": ["VASP strained the relaxed crystal, in vdW-DF-cx."], "in_general": "The cell is strained slightly along each independent direction, its atoms are relaxed, and the elastic constants are read from the stresses, in the ground state's own method and magnetic order. The moduli are Hill's means for a dense polycrystal at 0 K. They say how a perfect crystal gives at first, and nothing of when it yields or breaks. Our DFT code, VASP or ABINIT gives the forces and stresses, and our own scripts fit the constants to them. Outside our DFT code they also relax the atoms, and they correct VASP's stress for its cutoff.", "caveats": ["The moduli of chains, molecules or separate atoms can depend strongly on how dispersion forces are treated. In our tests on seven such crystals, rVV10 multiplied r²SCAN's bulk modulus by 1.0 to 2.1, most in a noble gas and least in those with hydrogen bonds.", "At room temperature it is cubic, with its NH₄ ions in two orientations at random. This is the cubic form that it takes when cold, in which they all have the same."]}, "notes": ["VASP strained the relaxed crystal, in vdW-DF-cx.", "The moduli of chains, molecules or separate atoms can depend strongly on how dispersion forces are treated. In our tests on seven such crystals, rVV10 multiplied r²SCAN's bulk modulus by 1.0 to 2.1, most in a noble gas and least in those with hydrogen bonds."], "structure": {"cell": {"a": 3.808}, "sites": [["N", "1a", 0, 0, 0], ["H", "4e", 0.1586, 0.1586, 0.1586], ["Cl", "1b", 0.5, 0.5, 0.5]], "relaxed_in": "vdW-DF-cx", "starting_structure": "a calculated one from the Materials Project"}, "values": {"bulk_modulus_in_GPa": 26, "shear_modulus_in_GPa": 15, "Young's_modulus_in_GPa": 38}, "notes_on_the_results": {"notes": ["Elastic constants in GPa (atoms relaxed under strains of about 1%): C₁₁ = 46.4, C₁₂ = 15.3, C₄₄ = 15.0.", "A polycrystal, by Hill's mean: bulk modulus 25.7 GPa, shear modulus 15.2 GPa, Young's modulus 38.0 GPa, Poisson's ratio 0.25."]}, "run_times": {"this_calculation": ["The learned potential PET-OMat, finite-difference Hessian to precondition DFT's relaxation, 2 runs (6 atoms): 9 to 10 s each on 4 vCPUs (Intel Xeon).", "VASP, vdW-DF-cx relaxation in a fixed cell for the elastic constants, 2 runs (6 atoms, 500 k-points, 3 steps): 37 to 46 s each on 16 vCPUs.", "Together these used 23 vCPU-minutes."]}}